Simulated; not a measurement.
{"series": "On chlorinated monoclinic HfO₂(-111), with 9.2 Cl per nm², one Hf atom takes 1 of an anionic ligand in exchange for the surface's halide", "what_changes": "the ligand", "about": "These values are gathered from the members' own records, and the series may have further members that aren't given here. A pair of members is compared in the methods that have both. The methods disagree on it if two put it in opposite orders, each by more than any stated margin, and it's otherwise too close to tell if one is within that margin. Signs are counted likewise. A percentage is null where the mean size is within the margin. Agreement between methods doesn't show that they're right.", "quantities": [{"quantity": "the energy to take up the last ligand from its acid, in eV", "methods_and_checks": ["A model of a step in thermal atomic layer etching. Materials and reagents are varied systematically, so this pair needn't be a known or workable etch. Each value is the energy of its equation's right side less the left, so a large positive one is a very unfavourable step. What isn't in square brackets is a gas. Each gas is the one written molecule, though some would condense or form dimers, as those of Al and Ga do strongly. Plane-wave PAW DFT, with no zero-point terms. Learned potentials proposed the structures, r²SCAN+rVV10 converged them, and any other method is a single point on those. RPBE has no dispersion term, so can put a state that dispersion binds, as it does a large adsorbed molecule, far too high. This sort missed our check against the temperatures at which chlorosilanes and TiCl₄ begin to etch fluoride powders, which tests only an order. Over 17 cases, the energy of an atom's whole removal from one flat face in r²SCAN+rVV10 put 28 of 38 like pairs (74%) in the measured order, where the mark was 75% and chance gives 50%. Those cases rest on seven slabs, and no other ligand or sort of surface was tested. With two or more ligands on the atom, one search alone can miss a far lower form. "], "members": [{"member": "Br", "note": "[surface] + HBr → [Hf with 1 Br] + HCl. It starts from a rebuilt surface, 0.76 eV below the prepared one in r²SCAN+rVV10, in which the Hf atom has already come out onto the surface, 3.2 Å from its site, and has 5 Cl and 1 O as neighbours. Some O and Cl have also changed sites. Its own record lists a doubt.", "r²SCAN+rVV10": 0.01, "HSE06-D3(BJ)": -0.06, "rev-vdW-DF2": 0.02, "RPBE": 0.07, "ωB97M-V": -0.01}, {"member": "CF₃COO", "note": "[surface] + CF₃COOH → [Hf with 1 CF₃COO] + HCl. It starts from a rebuilt surface, 0.76 eV below the prepared one in r²SCAN+rVV10, in which the Hf atom has already come out onto the surface, 3.2 Å from its site, and has 5 Cl and 1 O as neighbours. Some O and Cl have also changed sites. With 1 CF₃COO, 1 of the surface's own O has changed site. That state's energy includes this, on which the methods can differ much. With 1 CF₃COO, the Hf atom has moved 3.6 Å from its place in the rebuilt surface. Its own record lists a doubt.", "r²SCAN+rVV10": -0.53, "rev-vdW-DF2": -0.3, "RPBE": 0.7, "ωB97M-V": -0.57}, {"member": "CH₃", "note": "[surface] + CH₄ → [Hf with 1 CH₃] + HCl. It starts from a rebuilt surface, 0.76 eV below the prepared one in r²SCAN+rVV10, in which the Hf atom has already come out onto the surface, 3.2 Å from its site, and has 5 Cl and 1 O as neighbours. Some O and Cl have also changed sites. Its own record lists a doubt.", "r²SCAN+rVV10": 2.01, "HSE06-D3(BJ)": 1.97, "rev-vdW-DF2": 1.96, "RPBE": 1.95, "ωB97M-V": 1.94}, {"member": "CH₃COO", "note": "[surface] + CH₃COOH → [Hf with 1 CH₃COO] + HCl. It starts from a rebuilt surface, 0.76 eV below the prepared one in r²SCAN+rVV10, in which the Hf atom has already come out onto the surface, 3.2 Å from its site, and has 5 Cl and 1 O as neighbours. Some O and Cl have also changed sites. With 1 CH₃COO, 1 of the surface's own O has changed site. That state's energy includes this, on which the methods can differ much. With 1 CH₃COO, the Hf atom has moved 3.6 Å from its place in the rebuilt surface. Its own record lists a doubt.", "r²SCAN+rVV10": -0.79, "HSE06-D3(BJ)": -0.62, "rev-vdW-DF2": -0.6, "ωB97M-V": -0.88}, {"member": "C₂H₅", "note": "[surface] + C₂H₆ → [Hf with 1 C₂H₅] + HCl. It starts from a rebuilt surface, 0.76 eV below the prepared one in r²SCAN+rVV10, in which the Hf atom has already come out onto the surface, 3.2 Å from its site, and has 5 Cl and 1 O as neighbours. Some O and Cl have also changed sites. Its own record lists a doubt.", "r²SCAN+rVV10": 2.01, "HSE06-D3(BJ)": 1.97, "rev-vdW-DF2": 1.96, "RPBE": 2.09, "ωB97M-V": 1.94}, {"member": "H", "note": "[surface] + H₂ → [Hf with 1 H] + HCl. It starts from a rebuilt surface, 0.76 eV below the prepared one in r²SCAN+rVV10, in which the Hf atom has already come out onto the surface, 3.2 Å from its site, and has 5 Cl and 1 O as neighbours. Some O and Cl have also changed sites. With 1 H, 1 H lies under the surface, and no way there was calculated. So that state's energy isn't that of binding on top. With 1 H, 2 of the surface's own O have changed site. That state's energy includes this, on which the methods can differ much. With 1 H, the Hf atom has sunk back towards the slab, which undoes part of the rebuilding. Its own record lists a doubt.", "r²SCAN+rVV10": 0.95, "rev-vdW-DF2": 1.13, "RPBE": 1.84, "ωB97M-V": 0.87}, {"member": "HCOO", "note": "[surface] + HCOOH → [Hf with 1 HCOO] + HCl. It starts from a rebuilt surface, 0.76 eV below the prepared one in r²SCAN+rVV10, in which the Hf atom has already come out onto the surface, 3.2 Å from its site, and has 5 Cl and 1 O as neighbours. Some O and Cl have also changed sites. With 1 HCOO, 1 of the surface's own O has changed site. That state's energy includes this, on which the methods can differ much. With 1 HCOO, the Hf atom has moved 3.9 Å from its place in the rebuilt surface. Its own record lists a doubt.", "r²SCAN+rVV10": -0.66, "HSE06-D3(BJ)": -0.53, "rev-vdW-DF2": -0.55, "RPBE": 0.04, "ωB97M-V": -0.72}, {"member": "I", "note": "[surface] + HI → [Hf with 1 I] + HCl. It starts from a rebuilt surface, 0.76 eV below the prepared one in r²SCAN+rVV10, in which the Hf atom has already come out onto the surface, 3.2 Å from its site, and has 5 Cl and 1 O as neighbours. Some O and Cl have also changed sites. Its own record lists a doubt.", "r²SCAN+rVV10": 0.15, "HSE06-D3(BJ)": 0.02, "rev-vdW-DF2": 0.16}, {"member": "Me₂amd", "note": "[surface] + H(Me₂amd) → [Hf with 1 Me₂amd] + HCl. It starts from a rebuilt surface, 0.76 eV below the prepared one in r²SCAN+rVV10, in which the Hf atom has already come out onto the surface, 3.2 Å from its site, and has 5 Cl and 1 O as neighbours. Some O and Cl have also changed sites. Me₂amd is N,N'-dimethylacetamidinate. Its own record lists a doubt.", "rev-vdW-DF2": -0.3, "RPBE": 0.39, "ωB97M-V": -0.47}, {"member": "NH₂", "note": "[surface] + NH₃ → [Hf with 1 NH₂] + HCl. It starts from a rebuilt surface, 0.76 eV below the prepared one in r²SCAN+rVV10, in which the Hf atom has already come out onto the surface, 3.2 Å from its site, and has 5 Cl and 1 O as neighbours. Some O and Cl have also changed sites. Its own record lists a doubt.", "r²SCAN+rVV10": 0.48, "HSE06-D3(BJ)": 0.5, "rev-vdW-DF2": 0.46, "RPBE": 0.41, "ωB97M-V": 0.45}, {"member": "NMe₂", "note": "[surface] + HNMe₂ → [Hf with 1 NMe₂] + HCl. It starts from a rebuilt surface, 0.76 eV below the prepared one in r²SCAN+rVV10, in which the Hf atom has already come out onto the surface, 3.2 Å from its site, and has 5 Cl and 1 O as neighbours. Some O and Cl have also changed sites. NMe₂ is dimethylamide. Its own record lists a doubt.", "r²SCAN+rVV10": 0.61, "HSE06-D3(BJ)": 0.64, "rev-vdW-DF2": 0.58, "RPBE": 0.9, "ωB97M-V": 0.57}, {"member": "OCH₃", "note": "[surface] + CH₃OH → [Hf with 1 OCH₃] + HCl. It starts from a rebuilt surface, 0.76 eV below the prepared one in r²SCAN+rVV10, in which the Hf atom has already come out onto the surface, 3.2 Å from its site, and has 5 Cl and 1 O as neighbours. Some O and Cl have also changed sites. Its own record lists a doubt.", "r²SCAN+rVV10": -0.24, "HSE06-D3(BJ)": -0.16, "rev-vdW-DF2": -0.24}, {"member": "OH", "note": "[surface] + H₂O → [Hf with 1 OH] + HCl. It starts from a rebuilt surface, 0.76 eV below the prepared one in r²SCAN+rVV10, in which the Hf atom has already come out onto the surface, 3.2 Å from its site, and has 5 Cl and 1 O as neighbours. Some O and Cl have also changed sites. With 1 OH, 2 of the surface's own O have changed site. That state's energy includes this, on which the methods can differ much. With 1 OH, the Hf atom has sunk back towards the slab, which undoes part of the rebuilding. By a learned potential, the surface with 1 OH on its Hf atom and 1 Cl fewer is metastable by about 0.6 eV. Its own record lists a doubt.", "rev-vdW-DF2": 0.01, "RPBE": 1.22, "ωB97M-V": -0.38}, {"member": "OiPr", "note": "[surface] + iPrOH → [Hf with 1 OiPr] + HCl. It starts from a rebuilt surface, 0.76 eV below the prepared one in r²SCAN+rVV10, in which the Hf atom has already come out onto the surface, 3.2 Å from its site, and has 5 Cl and 1 O as neighbours. Some O and Cl have also changed sites. OiPr is isopropoxide. Its own record lists a doubt.", "r²SCAN+rVV10": -0.37, "HSE06-D3(BJ)": -0.33, "RPBE": -0.09, "ωB97M-V": -0.42}, {"member": "SCH₃", "note": "[surface] + CH₃SH → [Hf with 1 SCH₃] + HCl. It starts from a rebuilt surface, 0.76 eV below the prepared one in r²SCAN+rVV10, in which the Hf atom has already come out onto the surface, 3.2 Å from its site, and has 5 Cl and 1 O as neighbours. Some O and Cl have also changed sites. Its own record lists a doubt.", "HSE06-D3(BJ)": 0.1, "RPBE": 0.42, "ωB97M-V": 0.24}, {"member": "acac", "note": "[surface] + Hacac → [Hf with 1 acac] + HCl. It starts from a rebuilt surface, 0.76 eV below the prepared one in r²SCAN+rVV10, in which the Hf atom has already come out onto the surface, 3.2 Å from its site, and has 5 Cl and 1 O as neighbours. Some O and Cl have also changed sites. acac is acetylacetonate. Its own record lists a doubt.", "r²SCAN+rVV10": -0.49, "HSE06-D3(BJ)": -0.41, "rev-vdW-DF2": -0.38, "ωB97M-V": -0.64}, {"member": "acnac", "note": "[surface] + Hacnac → [Hf with 1 acnac] + HCl. It starts from a rebuilt surface, 0.76 eV below the prepared one in r²SCAN+rVV10, in which the Hf atom has already come out onto the surface, 3.2 Å from its site, and has 5 Cl and 1 O as neighbours. Some O and Cl have also changed sites. acnac is 4-iminopent-2-en-2-olate. Its own record lists a doubt.", "r²SCAN+rVV10": -0.53, "HSE06-D3(BJ)": -0.49, "rev-vdW-DF2": -0.42, "RPBE": 0.2, "ωB97M-V": -0.68}, {"member": "dmae", "note": "[surface] + Hdmae → [Hf with 1 dmae] + HCl. It starts from a rebuilt surface, 0.76 eV below the prepared one in r²SCAN+rVV10, in which the Hf atom has already come out onto the surface, 3.2 Å from its site, and has 5 Cl and 1 O as neighbours. Some O and Cl have also changed sites. dmae is 2-dimethylaminoethoxide. Its own record lists a doubt.", "r²SCAN+rVV10": -0.87, "HSE06-D3(BJ)": -0.76, "rev-vdW-DF2": -0.75, "ωB97M-V": -1.03}, {"member": "hfac", "note": "[surface] + Hhfac → [Hf with 1 hfac] + HCl. It starts from a rebuilt surface, 0.76 eV below the prepared one in r²SCAN+rVV10, in which the Hf atom has already come out onto the surface, 3.2 Å from its site, and has 5 Cl and 1 O as neighbours. Some O and Cl have also changed sites. hfac is hexafluoroacetylacetonate. Its own record lists a doubt.", "r²SCAN+rVV10": -0.31, "HSE06-D3(BJ)": -0.16, "rev-vdW-DF2": -0.18, "RPBE": 0.41, "ωB97M-V": -0.42}, {"member": "tfac", "note": "[surface] + Htfac → [Hf with 1 tfac] + HCl. It starts from a rebuilt surface, 0.76 eV below the prepared one in r²SCAN+rVV10, in which the Hf atom has already come out onto the surface, 3.2 Å from its site, and has 5 Cl and 1 O as neighbours. Some O and Cl have also changed sites. tfac is trifluoroacetylacetonate. Its own record lists a doubt.", "r²SCAN+rVV10": -0.41, "HSE06-D3(BJ)": -0.31, "rev-vdW-DF2": -0.29, "ωB97M-V": -0.57}]}, {"quantity": "the energy for the atom to leave with its ligands, in eV", "methods_and_checks": ["A model of a step in thermal atomic layer etching. Materials and reagents are varied systematically, so this pair needn't be a known or workable etch. Each value is the energy of its equation's right side less the left, so a large positive one is a very unfavourable step. What isn't in square brackets is a gas. Each gas is the one written molecule, though some would condense or form dimers, as those of Al and Ga do strongly. Plane-wave PAW DFT, with no zero-point terms. Learned potentials proposed the structures, r²SCAN+rVV10 converged them, and any other method is a single point on those. RPBE has no dispersion term, so can put a state that dispersion binds, as it does a large adsorbed molecule, far too high. This sort missed our check against the temperatures at which chlorosilanes and TiCl₄ begin to etch fluoride powders, which tests only an order. Over 17 cases, the energy of an atom's whole removal from one flat face in r²SCAN+rVV10 put 28 of 38 like pairs (74%) in the measured order, where the mark was 75% and chance gives 50%. Those cases rest on seven slabs, and no other ligand or sort of surface was tested. With two or more ligands on the atom, one search alone can miss a far lower form. "], "members": [{"member": "Br", "note": "[Hf with 1 Br] → [vacancy] + HfCl₃Br. It starts from a rebuilt surface, 0.76 eV below the prepared one in r²SCAN+rVV10, in which the Hf atom has already come out onto the surface, 3.2 Å from its site, and has 5 Cl and 1 O as neighbours. Some O and Cl have also changed sites. Around the vacancy, 1 of the surface's own O has changed site. That state's energy includes this, on which the methods can differ much. Its own record lists a doubt.", "r²SCAN+rVV10": 2.27, "HSE06-D3(BJ)": 2.57, "rev-vdW-DF2": 1.83, "RPBE": -0.04, "ωB97M-V": 2.53}, {"member": "CF₃COO", "note": "[Hf with 1 CF₃COO] → [vacancy] + HfCl₃(CF₃COO). It starts from a rebuilt surface, 0.76 eV below the prepared one in r²SCAN+rVV10, in which the Hf atom has already come out onto the surface, 3.2 Å from its site, and has 5 Cl and 1 O as neighbours. Some O and Cl have also changed sites. With 1 CF₃COO, 1 of the surface's own O has changed site. That state's energy includes this, on which the methods can differ much. With 1 CF₃COO, the Hf atom has moved 3.6 Å from its place in the rebuilt surface. Around the vacancy, 1 of the surface's own O has changed site. That state's energy includes this, on which the methods can differ much. Its own record lists a doubt.", "r²SCAN+rVV10": 2.96, "HSE06-D3(BJ)": 3.02, "rev-vdW-DF2": 2.35, "ωB97M-V": 3.22}, {"member": "CH₃", "note": "[Hf with 1 CH₃] → [vacancy] + HfCl₃(CH₃). It starts from a rebuilt surface, 0.76 eV below the prepared one in r²SCAN+rVV10, in which the Hf atom has already come out onto the surface, 3.2 Å from its site, and has 5 Cl and 1 O as neighbours. Some O and Cl have also changed sites. Around the vacancy, 1 of the surface's own O has changed site. That state's energy includes this, on which the methods can differ much. Its own record lists a doubt.", "r²SCAN+rVV10": 2.36, "HSE06-D3(BJ)": 2.59, "rev-vdW-DF2": 1.91, "RPBE": 0.08, "ωB97M-V": 2.6}, {"member": "CH₃COO", "note": "[Hf with 1 CH₃COO] → [vacancy] + HfCl₃(CH₃COO). It starts from a rebuilt surface, 0.76 eV below the prepared one in r²SCAN+rVV10, in which the Hf atom has already come out onto the surface, 3.2 Å from its site, and has 5 Cl and 1 O as neighbours. Some O and Cl have also changed sites. With 1 CH₃COO, 1 of the surface's own O has changed site. That state's energy includes this, on which the methods can differ much. With 1 CH₃COO, the Hf atom has moved 3.6 Å from its place in the rebuilt surface. Around the vacancy, 1 of the surface's own O has changed site. That state's energy includes this, on which the methods can differ much. Its own record lists a doubt.", "r²SCAN+rVV10": 3.01, "HSE06-D3(BJ)": 3.17, "rev-vdW-DF2": 2.45, "RPBE": -0.09, "ωB97M-V": 3.31}, {"member": "C₂H₅", "note": "[Hf with 1 C₂H₅] → [vacancy] + HfCl₃(C₂H₅). It starts from a rebuilt surface, 0.76 eV below the prepared one in r²SCAN+rVV10, in which the Hf atom has already come out onto the surface, 3.2 Å from its site, and has 5 Cl and 1 O as neighbours. Some O and Cl have also changed sites. Around the vacancy, 1 of the surface's own O has changed site. That state's energy includes this, on which the methods can differ much. Its own record lists a doubt.", "r²SCAN+rVV10": 2.4, "HSE06-D3(BJ)": 2.64, "rev-vdW-DF2": 1.95, "RPBE": 0.04, "ωB97M-V": 2.65}, {"member": "H", "note": "[Hf with 1 H] → [vacancy] + HfHCl₃. It starts from a rebuilt surface, 0.76 eV below the prepared one in r²SCAN+rVV10, in which the Hf atom has already come out onto the surface, 3.2 Å from its site, and has 5 Cl and 1 O as neighbours. Some O and Cl have also changed sites. With 1 H, 1 H lies under the surface, and no way there was calculated. So that state's energy isn't that of binding on top. With 1 H, 2 of the surface's own O have changed site. That state's energy includes this, on which the methods can differ much. With 1 H, the Hf atom has sunk back towards the slab, which undoes part of the rebuilding. Around the vacancy, 1 of the surface's own O has changed site. That state's energy includes this, on which the methods can differ much. Its own record lists a doubt.", "r²SCAN+rVV10": 3.37, "HSE06-D3(BJ)": 3.67, "rev-vdW-DF2": 2.68, "RPBE": 0.01, "ωB97M-V": 3.53}, {"member": "HCOO", "note": "[Hf with 1 HCOO] → [vacancy] + HfCl₃(HCOO). It starts from a rebuilt surface, 0.76 eV below the prepared one in r²SCAN+rVV10, in which the Hf atom has already come out onto the surface, 3.2 Å from its site, and has 5 Cl and 1 O as neighbours. Some O and Cl have also changed sites. With 1 HCOO, 1 of the surface's own O has changed site. That state's energy includes this, on which the methods can differ much. With 1 HCOO, the Hf atom has moved 3.9 Å from its place in the rebuilt surface. Around the vacancy, 1 of the surface's own O has changed site. That state's energy includes this, on which the methods can differ much. Its own record lists a doubt.", "r²SCAN+rVV10": 3.02, "HSE06-D3(BJ)": 3.23, "rev-vdW-DF2": 2.54, "ωB97M-V": 3.29}, {"member": "I", "note": "[Hf with 1 I] → [vacancy] + HfCl₃I. It starts from a rebuilt surface, 0.76 eV below the prepared one in r²SCAN+rVV10, in which the Hf atom has already come out onto the surface, 3.2 Å from its site, and has 5 Cl and 1 O as neighbours. Some O and Cl have also changed sites. Around the vacancy, 1 of the surface's own O has changed site. That state's energy includes this, on which the methods can differ much. Its own record lists a doubt.", "r²SCAN+rVV10": 2.26, "HSE06-D3(BJ)": 2.59, "rev-vdW-DF2": 1.84, "RPBE": -0.05, "ωB97M-V": 2.52}, {"member": "Me₂amd", "note": "[Hf with 1 Me₂amd] → [vacancy] + HfCl₃(Me₂amd). It starts from a rebuilt surface, 0.76 eV below the prepared one in r²SCAN+rVV10, in which the Hf atom has already come out onto the surface, 3.2 Å from its site, and has 5 Cl and 1 O as neighbours. Some O and Cl have also changed sites. Around the vacancy, 1 of the surface's own O has changed site. That state's energy includes this, on which the methods can differ much. Its own record lists a doubt.", "r²SCAN+rVV10": 2.55, "HSE06-D3(BJ)": 2.78, "rev-vdW-DF2": 2.12, "ωB97M-V": 2.85}, {"member": "NH₂", "note": "[Hf with 1 NH₂] → [vacancy] + HfCl₃(NH₂). It starts from a rebuilt surface, 0.76 eV below the prepared one in r²SCAN+rVV10, in which the Hf atom has already come out onto the surface, 3.2 Å from its site, and has 5 Cl and 1 O as neighbours. Some O and Cl have also changed sites. Around the vacancy, 1 of the surface's own O has changed site. That state's energy includes this, on which the methods can differ much. Its own record lists a doubt.", "r²SCAN+rVV10": 2.71, "HSE06-D3(BJ)": 2.94, "rev-vdW-DF2": 2.27, "ωB97M-V": 2.93}, {"member": "NMe₂", "note": "[Hf with 1 NMe₂] → [vacancy] + HfCl₃(NMe₂). It starts from a rebuilt surface, 0.76 eV below the prepared one in r²SCAN+rVV10, in which the Hf atom has already come out onto the surface, 3.2 Å from its site, and has 5 Cl and 1 O as neighbours. Some O and Cl have also changed sites. Around the vacancy, 1 of the surface's own O has changed site. That state's energy includes this, on which the methods can differ much. Its own record lists a doubt.", "r²SCAN+rVV10": 2.41, "HSE06-D3(BJ)": 2.64, "rev-vdW-DF2": 1.97, "RPBE": -0.03, "ωB97M-V": 2.67}, {"member": "OCH₃", "note": "[Hf with 1 OCH₃] → [vacancy] + HfCl₃(OCH₃). It starts from a rebuilt surface, 0.76 eV below the prepared one in r²SCAN+rVV10, in which the Hf atom has already come out onto the surface, 3.2 Å from its site, and has 5 Cl and 1 O as neighbours. Some O and Cl have also changed sites. Around the vacancy, 1 of the surface's own O has changed site. That state's energy includes this, on which the methods can differ much. Its own record lists a doubt.", "r²SCAN+rVV10": 2.56, "HSE06-D3(BJ)": 2.76, "rev-vdW-DF2": 2.1, "ωB97M-V": 2.79}, {"member": "OH", "note": "[Hf with 1 OH] → [vacancy] + HfCl₃(OH). It starts from a rebuilt surface, 0.76 eV below the prepared one in r²SCAN+rVV10, in which the Hf atom has already come out onto the surface, 3.2 Å from its site, and has 5 Cl and 1 O as neighbours. Some O and Cl have also changed sites. With 1 OH, 2 of the surface's own O have changed site. That state's energy includes this, on which the methods can differ much. With 1 OH, the Hf atom has sunk back towards the slab, which undoes part of the rebuilding. Around the vacancy, 1 of the surface's own O has changed site. That state's energy includes this, on which the methods can differ much. By a learned potential, the surface with 1 OH on its Hf atom and 1 Cl fewer is metastable by about 0.6 eV. Its own record lists a doubt.", "r²SCAN+rVV10": 2.83, "HSE06-D3(BJ)": 3.07, "rev-vdW-DF2": 2.05, "ωB97M-V": 3.08}, {"member": "OiPr", "note": "[Hf with 1 OiPr] → [vacancy] + HfCl₃(OiPr). It starts from a rebuilt surface, 0.76 eV below the prepared one in r²SCAN+rVV10, in which the Hf atom has already come out onto the surface, 3.2 Å from its site, and has 5 Cl and 1 O as neighbours. Some O and Cl have also changed sites. Around the vacancy, 1 of the surface's own O has changed site. That state's energy includes this, on which the methods can differ much. Its own record lists a doubt.", "r²SCAN+rVV10": 2.65, "HSE06-D3(BJ)": 2.86, "rev-vdW-DF2": 2.18, "ωB97M-V": 2.9}, {"member": "SCH₃", "note": "[Hf with 1 SCH₃] → [vacancy] + HfCl₃(SCH₃). It starts from a rebuilt surface, 0.76 eV below the prepared one in r²SCAN+rVV10, in which the Hf atom has already come out onto the surface, 3.2 Å from its site, and has 5 Cl and 1 O as neighbours. Some O and Cl have also changed sites. Around the vacancy, 1 of the surface's own O has changed site. That state's energy includes this, on which the methods can differ much. Its own record lists a doubt.", "r²SCAN+rVV10": 2.73, "HSE06-D3(BJ)": 3.09, "rev-vdW-DF2": 2.32, "ωB97M-V": 2.97}, {"member": "acac", "note": "[Hf with 1 acac] → [vacancy] + HfCl₃(acac). It starts from a rebuilt surface, 0.76 eV below the prepared one in r²SCAN+rVV10, in which the Hf atom has already come out onto the surface, 3.2 Å from its site, and has 5 Cl and 1 O as neighbours. Some O and Cl have also changed sites. Around the vacancy, 1 of the surface's own O has changed site. That state's energy includes this, on which the methods can differ much. Its own record lists a doubt.", "r²SCAN+rVV10": 2.32, "HSE06-D3(BJ)": 2.54, "rev-vdW-DF2": 1.88, "ωB97M-V": 2.61}, {"member": "acnac", "note": "[Hf with 1 acnac] → [vacancy] + HfCl₃(acnac). It starts from a rebuilt surface, 0.76 eV below the prepared one in r²SCAN+rVV10, in which the Hf atom has already come out onto the surface, 3.2 Å from its site, and has 5 Cl and 1 O as neighbours. Some O and Cl have also changed sites. Around the vacancy, 1 of the surface's own O has changed site. That state's energy includes this, on which the methods can differ much. Its own record lists a doubt.", "r²SCAN+rVV10": 2.35, "HSE06-D3(BJ)": 2.6, "rev-vdW-DF2": 1.91, "ωB97M-V": 2.68}, {"member": "dmae", "note": "[Hf with 1 dmae] → [vacancy] + HfCl₃(dmae). It starts from a rebuilt surface, 0.76 eV below the prepared one in r²SCAN+rVV10, in which the Hf atom has already come out onto the surface, 3.2 Å from its site, and has 5 Cl and 1 O as neighbours. Some O and Cl have also changed sites. Around the vacancy, 1 of the surface's own O has changed site. That state's energy includes this, on which the methods can differ much. Its own record lists a doubt.", "r²SCAN+rVV10": 2.58, "HSE06-D3(BJ)": 2.82, "rev-vdW-DF2": 2.12, "ωB97M-V": 2.91}, {"member": "hfac", "note": "[Hf with 1 hfac] → [vacancy] + HfCl₃(hfac). It starts from a rebuilt surface, 0.76 eV below the prepared one in r²SCAN+rVV10, in which the Hf atom has already come out onto the surface, 3.2 Å from its site, and has 5 Cl and 1 O as neighbours. Some O and Cl have also changed sites. Around the vacancy, 1 of the surface's own O has changed site. That state's energy includes this, on which the methods can differ much. Its own record lists a doubt.", "r²SCAN+rVV10": 2.36, "HSE06-D3(BJ)": 2.53, "rev-vdW-DF2": 1.89, "ωB97M-V": 2.65}, {"member": "tfac", "note": "[Hf with 1 tfac] → [vacancy] + HfCl₃(tfac). It starts from a rebuilt surface, 0.76 eV below the prepared one in r²SCAN+rVV10, in which the Hf atom has already come out onto the surface, 3.2 Å from its site, and has 5 Cl and 1 O as neighbours. Some O and Cl have also changed sites. Around the vacancy, 1 of the surface's own O has changed site. That state's energy includes this, on which the methods can differ much. Its own record lists a doubt.", "r²SCAN+rVV10": 2.39, "HSE06-D3(BJ)": 2.59, "rev-vdW-DF2": 1.93, "ωB97M-V": 2.69}]}, {"quantity": "the energy of the whole removal from this site, in eV", "methods_and_checks": ["A model of a step in thermal atomic layer etching. Materials and reagents are varied systematically, so this pair needn't be a known or workable etch. Each value is the energy of its equation's right side less the left, so a large positive one is a very unfavourable step. What isn't in square brackets is a gas. Each gas is the one written molecule, though some would condense or form dimers, as those of Al and Ga do strongly. Plane-wave PAW DFT, with no zero-point terms. Learned potentials proposed the structures, r²SCAN+rVV10 converged them, and any other method is a single point on those. RPBE has no dispersion term, so can put a state that dispersion binds, as it does a large adsorbed molecule, far too high. This sort missed our check against the temperatures at which chlorosilanes and TiCl₄ begin to etch fluoride powders, which tests only an order. Over 17 cases, the energy of an atom's whole removal from one flat face in r²SCAN+rVV10 put 28 of 38 like pairs (74%) in the measured order, where the mark was 75% and chance gives 50%. Those cases rest on seven slabs, and no other ligand or sort of surface was tested. With two or more ligands on the atom, one search alone can miss a far lower form. "], "members": [{"member": "Br", "note": "[surface] + HBr → [vacancy] + HfCl₃Br + HCl. It starts from a rebuilt surface, 0.76 eV below the prepared one in r²SCAN+rVV10, in which the Hf atom has already come out onto the surface, 3.2 Å from its site, and has 5 Cl and 1 O as neighbours. Some O and Cl have also changed sites. Around the vacancy, 1 of the surface's own O has changed site. That state's energy includes this, on which the methods can differ much. Its own record lists a doubt.", "r²SCAN+rVV10": 2.27, "HSE06-D3(BJ)": 2.51, "rev-vdW-DF2": 1.86, "RPBE": 0.03, "ωB97M-V": 2.52}, {"member": "CF₃COO", "note": "[surface] + CF₃COOH → [vacancy] + HfCl₃(CF₃COO) + HCl. It starts from a rebuilt surface, 0.76 eV below the prepared one in r²SCAN+rVV10, in which the Hf atom has already come out onto the surface, 3.2 Å from its site, and has 5 Cl and 1 O as neighbours. Some O and Cl have also changed sites. Around the vacancy, 1 of the surface's own O has changed site. That state's energy includes this, on which the methods can differ much. Its own record lists a doubt.", "r²SCAN+rVV10": 2.43, "HSE06-D3(BJ)": 2.76, "rev-vdW-DF2": 2.04, "ωB97M-V": 2.65}, {"member": "CH₃", "note": "[surface] + CH₄ → [vacancy] + HfCl₃(CH₃) + HCl. It starts from a rebuilt surface, 0.76 eV below the prepared one in r²SCAN+rVV10, in which the Hf atom has already come out onto the surface, 3.2 Å from its site, and has 5 Cl and 1 O as neighbours. Some O and Cl have also changed sites. Around the vacancy, 1 of the surface's own O has changed site. That state's energy includes this, on which the methods can differ much. Its own record lists a doubt.", "r²SCAN+rVV10": 4.37, "HSE06-D3(BJ)": 4.56, "rev-vdW-DF2": 3.88, "RPBE": 2.03, "ωB97M-V": 4.54}, {"member": "CH₃COO", "note": "[surface] + CH₃COOH → [vacancy] + HfCl₃(CH₃COO) + HCl. It starts from a rebuilt surface, 0.76 eV below the prepared one in r²SCAN+rVV10, in which the Hf atom has already come out onto the surface, 3.2 Å from its site, and has 5 Cl and 1 O as neighbours. Some O and Cl have also changed sites. Around the vacancy, 1 of the surface's own O has changed site. That state's energy includes this, on which the methods can differ much. Its own record lists a doubt.", "r²SCAN+rVV10": 2.22, "HSE06-D3(BJ)": 2.55, "rev-vdW-DF2": 1.85, "ωB97M-V": 2.43}, {"member": "C₂H₅", "note": "[surface] + C₂H₆ → [vacancy] + HfCl₃(C₂H₅) + HCl. It starts from a rebuilt surface, 0.76 eV below the prepared one in r²SCAN+rVV10, in which the Hf atom has already come out onto the surface, 3.2 Å from its site, and has 5 Cl and 1 O as neighbours. Some O and Cl have also changed sites. Around the vacancy, 1 of the surface's own O has changed site. That state's energy includes this, on which the methods can differ much. Its own record lists a doubt.", "r²SCAN+rVV10": 4.41, "HSE06-D3(BJ)": 4.61, "rev-vdW-DF2": 3.91, "RPBE": 2.13, "ωB97M-V": 4.6}, {"member": "H", "note": "[surface] + H₂ → [vacancy] + HfHCl₃ + HCl. It starts from a rebuilt surface, 0.76 eV below the prepared one in r²SCAN+rVV10, in which the Hf atom has already come out onto the surface, 3.2 Å from its site, and has 5 Cl and 1 O as neighbours. Some O and Cl have also changed sites. Around the vacancy, 1 of the surface's own O has changed site. That state's energy includes this, on which the methods can differ much. Its own record lists a doubt.", "r²SCAN+rVV10": 4.32, "HSE06-D3(BJ)": 4.44, "rev-vdW-DF2": 3.81, "RPBE": 1.85, "ωB97M-V": 4.4}, {"member": "HCOO", "note": "[surface] + HCOOH → [vacancy] + HfCl₃(HCOO) + HCl. It starts from a rebuilt surface, 0.76 eV below the prepared one in r²SCAN+rVV10, in which the Hf atom has already come out onto the surface, 3.2 Å from its site, and has 5 Cl and 1 O as neighbours. Some O and Cl have also changed sites. Around the vacancy, 1 of the surface's own O has changed site. That state's energy includes this, on which the methods can differ much. Its own record lists a doubt.", "r²SCAN+rVV10": 2.37, "HSE06-D3(BJ)": 2.7, "rev-vdW-DF2": 2.0, "ωB97M-V": 2.58}, {"member": "I", "note": "[surface] + HI → [vacancy] + HfCl₃I + HCl. It starts from a rebuilt surface, 0.76 eV below the prepared one in r²SCAN+rVV10, in which the Hf atom has already come out onto the surface, 3.2 Å from its site, and has 5 Cl and 1 O as neighbours. Some O and Cl have also changed sites. Around the vacancy, 1 of the surface's own O has changed site. That state's energy includes this, on which the methods can differ much. Its own record lists a doubt.", "r²SCAN+rVV10": 2.41, "HSE06-D3(BJ)": 2.62, "rev-vdW-DF2": 2.0, "ωB97M-V": 2.67}, {"member": "Me₂amd", "note": "[surface] + H(Me₂amd) → [vacancy] + HfCl₃(Me₂amd) + HCl. It starts from a rebuilt surface, 0.76 eV below the prepared one in r²SCAN+rVV10, in which the Hf atom has already come out onto the surface, 3.2 Å from its site, and has 5 Cl and 1 O as neighbours. Some O and Cl have also changed sites. Around the vacancy, 1 of the surface's own O has changed site. That state's energy includes this, on which the methods can differ much. Its own record lists a doubt.", "r²SCAN+rVV10": 2.21, "HSE06-D3(BJ)": 2.45, "rev-vdW-DF2": 1.82, "ωB97M-V": 2.38}, {"member": "NH₂", "note": "[surface] + NH₃ → [vacancy] + HfCl₃(NH₂) + HCl. It starts from a rebuilt surface, 0.76 eV below the prepared one in r²SCAN+rVV10, in which the Hf atom has already come out onto the surface, 3.2 Å from its site, and has 5 Cl and 1 O as neighbours. Some O and Cl have also changed sites. Around the vacancy, 1 of the surface's own O has changed site. That state's energy includes this, on which the methods can differ much. Its own record lists a doubt.", "r²SCAN+rVV10": 3.19, "HSE06-D3(BJ)": 3.43, "rev-vdW-DF2": 2.72, "ωB97M-V": 3.38}, {"member": "NMe₂", "note": "[surface] + HNMe₂ → [vacancy] + HfCl₃(NMe₂) + HCl. It starts from a rebuilt surface, 0.76 eV below the prepared one in r²SCAN+rVV10, in which the Hf atom has already come out onto the surface, 3.2 Å from its site, and has 5 Cl and 1 O as neighbours. Some O and Cl have also changed sites. Around the vacancy, 1 of the surface's own O has changed site. That state's energy includes this, on which the methods can differ much. Its own record lists a doubt.", "r²SCAN+rVV10": 3.02, "HSE06-D3(BJ)": 3.27, "rev-vdW-DF2": 2.55, "ωB97M-V": 3.25}, {"member": "OCH₃", "note": "[surface] + CH₃OH → [vacancy] + HfCl₃(OCH₃) + HCl. It starts from a rebuilt surface, 0.76 eV below the prepared one in r²SCAN+rVV10, in which the Hf atom has already come out onto the surface, 3.2 Å from its site, and has 5 Cl and 1 O as neighbours. Some O and Cl have also changed sites. Around the vacancy, 1 of the surface's own O has changed site. That state's energy includes this, on which the methods can differ much. Its own record lists a doubt.", "r²SCAN+rVV10": 2.32, "HSE06-D3(BJ)": 2.6, "rev-vdW-DF2": 1.86, "RPBE": 0.09, "ωB97M-V": 2.53}, {"member": "OH", "note": "[surface] + H₂O → [vacancy] + HfCl₃(OH) + HCl. It starts from a rebuilt surface, 0.76 eV below the prepared one in r²SCAN+rVV10, in which the Hf atom has already come out onto the surface, 3.2 Å from its site, and has 5 Cl and 1 O as neighbours. Some O and Cl have also changed sites. Around the vacancy, 1 of the surface's own O has changed site. That state's energy includes this, on which the methods can differ much. Its own record lists a doubt.", "r²SCAN+rVV10": 2.51, "HSE06-D3(BJ)": 2.79, "rev-vdW-DF2": 2.06, "ωB97M-V": 2.7}, {"member": "OiPr", "note": "[surface] + iPrOH → [vacancy] + HfCl₃(OiPr) + HCl. It starts from a rebuilt surface, 0.76 eV below the prepared one in r²SCAN+rVV10, in which the Hf atom has already come out onto the surface, 3.2 Å from its site, and has 5 Cl and 1 O as neighbours. Some O and Cl have also changed sites. Around the vacancy, 1 of the surface's own O has changed site. That state's energy includes this, on which the methods can differ much. Its own record lists a doubt.", "r²SCAN+rVV10": 2.28, "HSE06-D3(BJ)": 2.54, "rev-vdW-DF2": 1.82, "RPBE": 0.09, "ωB97M-V": 2.48}, {"member": "SCH₃", "note": "[surface] + CH₃SH → [vacancy] + HfCl₃(SCH₃) + HCl. It starts from a rebuilt surface, 0.76 eV below the prepared one in r²SCAN+rVV10, in which the Hf atom has already come out onto the surface, 3.2 Å from its site, and has 5 Cl and 1 O as neighbours. Some O and Cl have also changed sites. Around the vacancy, 1 of the surface's own O has changed site. That state's energy includes this, on which the methods can differ much. Its own record lists a doubt.", "r²SCAN+rVV10": 2.94, "HSE06-D3(BJ)": 3.18, "rev-vdW-DF2": 2.5, "ωB97M-V": 3.21}, {"member": "acac", "note": "[surface] + Hacac → [vacancy] + HfCl₃(acac) + HCl. It starts from a rebuilt surface, 0.76 eV below the prepared one in r²SCAN+rVV10, in which the Hf atom has already come out onto the surface, 3.2 Å from its site, and has 5 Cl and 1 O as neighbours. Some O and Cl have also changed sites. Around the vacancy, 1 of the surface's own O has changed site. That state's energy includes this, on which the methods can differ much. Its own record lists a doubt.", "r²SCAN+rVV10": 1.83, "HSE06-D3(BJ)": 2.13, "rev-vdW-DF2": 1.5, "RPBE": -0.08, "ωB97M-V": 1.97}, {"member": "acnac", "note": "[surface] + Hacnac → [vacancy] + HfCl₃(acnac) + HCl. It starts from a rebuilt surface, 0.76 eV below the prepared one in r²SCAN+rVV10, in which the Hf atom has already come out onto the surface, 3.2 Å from its site, and has 5 Cl and 1 O as neighbours. Some O and Cl have also changed sites. Around the vacancy, 1 of the surface's own O has changed site. That state's energy includes this, on which the methods can differ much. Its own record lists a doubt.", "r²SCAN+rVV10": 1.82, "HSE06-D3(BJ)": 2.11, "rev-vdW-DF2": 1.49, "RPBE": -0.06, "ωB97M-V": 2.0}, {"member": "dmae", "note": "[surface] + Hdmae → [vacancy] + HfCl₃(dmae) + HCl. It starts from a rebuilt surface, 0.76 eV below the prepared one in r²SCAN+rVV10, in which the Hf atom has already come out onto the surface, 3.2 Å from its site, and has 5 Cl and 1 O as neighbours. Some O and Cl have also changed sites. Around the vacancy, 1 of the surface's own O has changed site. That state's energy includes this, on which the methods can differ much. Its own record lists a doubt.", "r²SCAN+rVV10": 1.71, "HSE06-D3(BJ)": 2.06, "rev-vdW-DF2": 1.37, "RPBE": -0.01, "ωB97M-V": 1.88}, {"member": "hfac", "note": "[surface] + Hhfac → [vacancy] + HfCl₃(hfac) + HCl. It starts from a rebuilt surface, 0.76 eV below the prepared one in r²SCAN+rVV10, in which the Hf atom has already come out onto the surface, 3.2 Å from its site, and has 5 Cl and 1 O as neighbours. Some O and Cl have also changed sites. Around the vacancy, 1 of the surface's own O has changed site. That state's energy includes this, on which the methods can differ much. Its own record lists a doubt.", "r²SCAN+rVV10": 2.05, "HSE06-D3(BJ)": 2.37, "rev-vdW-DF2": 1.7, "ωB97M-V": 2.23}, {"member": "tfac", "note": "[surface] + Htfac → [vacancy] + HfCl₃(tfac) + HCl. It starts from a rebuilt surface, 0.76 eV below the prepared one in r²SCAN+rVV10, in which the Hf atom has already come out onto the surface, 3.2 Å from its site, and has 5 Cl and 1 O as neighbours. Some O and Cl have also changed sites. Around the vacancy, 1 of the surface's own O has changed site. That state's energy includes this, on which the methods can differ much. Its own record lists a doubt.", "r²SCAN+rVV10": 1.98, "HSE06-D3(BJ)": 2.28, "rev-vdW-DF2": 1.65, "RPBE": 0.07, "ωB97M-V": 2.12}]}]}